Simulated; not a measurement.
{"formula": "Y2MgCu2", "space_group": "C2/c", "property": "relaxed structure and formation energy", "method": {"name": "r²SCAN", "program": "dft", "known_error": "On alloys and other crystals with few anions or none in our tests, it missed measured formation enthalpies by 0.05 eV per atom and volumes by 1.5% on average. Its competing phases and elements may have used any of our builds. Put on one zero, their energies agreed within 0.13 meV per atom in nine of ten, but about one magnetic run in fifty ended in another state."}, "notes": ["A learned potential took the relaxation's first steps, and DFT finished it. No distortion of lower symmetry was looked for, except any that an order of spins or orbitals brings, so the crystal may be unstable against one.", "The hull is built from a list of measured and predicted phases of these elements, in the same method. Most of those were relaxed by a learned potential and then loosely by DFT, which in a few left the potential's cell as it was.", "In our tests the cohesive energies of 22 transition metals missed by 0.4 eV per atom on average, and a compound carries its elements' errors in proportion.", "The states at the Fermi level are averaged over about 0.1 eV.", "The formation energy is relative to hcp Y (ferromagnetic in r²SCAN, unlike the real metal; the moments lower that metal by about 40 meV per Y atom), hcp Mg and fcc Cu."], "values": {"formation_energy_eV_per_atom": -0.182, "energy_above_hull_meV_per_atom": 50, "cohesive_energy_eV_per_atom": 3.73, "band_gap_eV": 0.0, "states_at_fermi_level_per_eV_per_atom": 0.73, "unenhanced_sommerfeld_coefficient_mJ_per_K2_per_mol_of_atoms": 1.72, "density_g_per_cm3": 5.09, "volume_Å3_per_atom": 21.47, "magnetic_order": "none", "dimensions_of_bonding": 3, "is_polar": false, "nearest_neighbours_Å": {"Cu–Cu": 2.38, "Mg–Cu": 2.75, "Y–Cu": 2.93}, "neighbours": {"Y": "6 Cu at 2.93 to 3.22 Å, 4 Mg at 3.28 to 3.42 Å and 5 Y at 3.58 to 3.75 Å", "Mg": "4 Cu (2 at 2.75 and 2 at 2.78 Å) and 8 Y at 3.28 to 3.42 Å", "Cu": "1 Cu at 2.38 Å, 2 Mg at 2.75 and 2.78 Å and 6 Y at 2.93 to 3.22 Å"}, "lowest_mixture_of_other_formulas": [{"formula": "YMgCu", "space_group": "P-62m", "share_of_atoms": 0.6, "formation_energy_eV_per_atom": -0.203, "structure_is_from": "the Materials Project"}, {"formula": "YCu", "space_group": "Pnma", "share_of_atoms": 0.4, "formation_energy_eV_per_atom": -0.242, "structure_is_from": "the Materials Project"}], "energy_above_that_mixture_meV_per_atom": 37}, "measured": ["Measured on Y2MgCu2 (P4/mbm): volume 21.76 Å³/atom (diffraction)."], "structure": {"cell": {"a": 10.031, "b": 5.476, "c": 8.109, "beta": 105.43}, "sites": [["Y", "8f", 0.1463, 0.1674, 0.1462], ["Mg", "4e", 0, 0.6584, 0.25], ["Cu", "8f", 0.1424, 0.3429, 0.4996]], "relaxed_in": "r²SCAN", "before_relaxation": {"source": "a calculated one from the Alexandria database", "space_group": "C2/c", "cell": {"a": 10.09, "b": 5.504, "c": 8.094, "beta": 105.21}, "sites": [["Y", "8f", 0.1474, 0.1625, 0.1468], ["Mg", "4e", 0, 0.659, 0.25], ["Cu", "8f", 0.141, 0.3453, 0.5002]]}}, "notes_on_the_results": {"notes": ["The crystal lies 50 meV per atom above another structure of this formula, a measured one (COD 7222594) in space group P4/mbm. That structure has a formation energy of −0.232 eV per atom and 21.6 Å³ per atom, and is listed with 10 atoms in its primitive cell. On its own mesh of k-points, that structure's gap is zero in r²SCAN.", "No lower state came from starting with parallel or opposed spins."]}, "run_times": {"relaxation_and_ground_state": ["The learned potential PET-MAD, first guess at the structure, which DFT may not use (10 atoms): 11 s on 4 vCPUs (Intel Xeon).", "r²SCAN single point, 2 runs (10 atoms): 16 s (192 k-points, light settings) and 30 s (50 k-points, spin-polarised) on 4 vCPUs (Intel Xeon).", "r²SCAN single point, 9 runs: from 15 s (10 atoms, 192 k-points, spin-polarised, light settings) to 39 s (20 atoms, 96 k-points, spin-polarised, light settings) on 16 vCPUs (Intel Xeon), summing to 3.5 min.", "r²SCAN relaxation, 2 runs (10 atoms): 18 s (192 k-points, 6 steps) and 19 s (405 k-points, 4 steps) on 16 vCPUs (Intel Xeon).", "r²SCAN single point with band energies (10 atoms, 200 k-points, bands at 297 k-points): 24 s on 16 vCPUs (Intel Xeon).", "Together these used 76 vCPU-minutes."]}}